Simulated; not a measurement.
{"formula": "Zn2MnO4", "space_group": "P4_322", "property": "effective masses", "method": {"name": "r²SCAN+U without spin–orbit coupling or phonons, as the bare bands' conductivity masses, averaged over each edge's carriers at 300 K", "program": "The DFT code and BoltzTraP2 26.3.1"}, "notes": ["A carrier's mass is the harmonic mean over directions.", "The distance to the next band is the least at one k-point, among the states within 0.1 eV of the edge.", "The moments are held in their order, which a real crystal may have lost at 300 K. Another order, even of nearly the same energy, can halve or double a heavy mass.", "These masses can depend strongly on the U, and with the same U two codes differed by a quarter in one of our tests. Real carriers in such a crystal may hop as small polarons, which are left out.", "The remaining notes are on the crystal's structure and ground state.", "In our tests on oxides, the gap in r²SCAN with a U missed measured ones by 0.5 eV on average, and was about as often too wide as too narrow.", "r²SCAN+U can choose the wrong magnetic order, or give one to a crystal that really has none."], "caution": "Some of these results are doubtful; see the notes after them.", "structure": {"cell": {"a": 5.926, "c": 8.234}, "sites": [["Zn", "4a", 0, 0.2451, 0], ["Zn", "4c", 0.25, 0.25, 0.625], ["Mn", "4b", 0.5, 0.2523, 0], ["O", "8d", 0.0318, 0.271, 0.2522], ["O", "8d", 0.2686, 0.4833, 0.0185]], "relaxed_in": "r²SCAN+U (U = 1.7 eV on Mn)", "starting_structure": "a guess, made by putting other elements into another crystal's structure, and relaxing or resizing it with learned potentials"}, "values": {"electron_mass_mₑ": 5.1, "electron_masses_by_direction_mₑ": {"in the ab plane": 27, "along c": 1.9}, "electron_density_of_states_mass_mₑ": 8.9, "effective_density_of_conduction_states_at_300_K_per_cm3": 6.6e+20, "distance_to_the_next_conduction_band_of_its_spin_eV": 0.0, "hole_mass_mₑ": 2.3, "hole_masses_by_direction_mₑ": {"in the ab plane": 1.6, "along c": 37}, "hole_density_of_states_mass_mₑ": 6.9, "effective_density_of_valence_states_at_300_K_per_cm3": 4.6e+20, "distance_to_the_next_valence_band_of_its_spin_eV": 0.0}, "ground_state": {"method": "r²SCAN+U", "program": "dft", "energy_above_hull_meV_per_atom": 0, "magnetic_order": "antiferromagnetic"}, "notes_on_the_results": {"notes": ["Two bands of one spin meet at the valence top, to within 5 meV.", "The gap of these bands, 1.95 eV, is well under HSE06's, 3.29, but HSE06 can overstate the gaps of such compounds, so either may be the nearer.", "The magnetic cell is twice as large as the crystal's primitive cell. That folds the bands, so the next band can be the same one, brought from another wavevector.", "A check of the slopes at some points suggests that the interpolation makes the electrons about 8% too light."], "on_the_method": {"known_error": "We have no test on magnets or on bands as narrow as its electrons', whose masses depend strongly on the functional and the U, and whose real carriers often hop as small polarons."}}, "run_times": {"this_property": ["r²SCAN+U single point with band energies, 11 runs (56 atoms, 96 k-points, spin-polarised): from 42 s (bands at 2 k-points) to 7.1 min (bands at 160 k-points) on 16 vCPUs (AMD EPYC), summing to 44 min.", "BoltzTraP2, band interpolation and Boltzmann transport (56 atoms, 36 bands, 547 irreducible k-points): 25 s on 4 vCPUs (Intel Xeon).", "Together these used 12 vCPU-hours."]}}